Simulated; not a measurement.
{"formula": "SrF2", "space_group": "Fm-3m", "property": "the optical frequencies, with the atoms that move in each", "method": {"name": "lattice dynamics at Γ, starting from the crystal as relaxed in rev-vdW-DF2", "program": "VASP 6.6.1", "run_in": "rev-vdW-DF2", "as_run": ["VASP calculated the vibrations at Γ from displacements in rev-vdW-DF2, for the relaxed crystal."], "in_general": "The harmonic frequencies at the zone centre of the primitive cell are calculated in the ground state's own method and magnetic order, for a metal or an insulator. They leave out the longitudinal shift, anharmonicity and the rest of the zone, so they can't show that a crystal is stable. Against 15 or more crystals' measurements, r²SCAN's and HSE06's highest frequency was typically 2 or 3% off, more if soft. Our DFT code gives the force constants, or VASP the forces on displaced atoms, from which our own scripts take them. The scripts impose the crystal's symmetry and the acoustic sum rule, and find the modes."}, "notes": ["VASP calculated the vibrations at Γ from displacements in rev-vdW-DF2, for the relaxed crystal."], "values": {"lowest_optical_vibration_at_Γ_in_cm⁻¹": 214, "highest_vibration_at_Γ_without_the_longitudinal_shift_in_cm⁻¹": 284}, "structure": {"cell": {"a": 5.808}, "sites": [["Sr", "4a", 0, 0, 0], ["F", "8c", 0.25, 0.25, 0.25]], "relaxed_in": "rev-vdW-DF2", "starting_structure": "a measured one from the Crystallography Open Database"}, "notes_on_the_results": {"notes": ["Optical vibrations at Γ in cm⁻¹, each with the element that has the largest share of its kinetic energy: 214 (×3, 70% F), 284 (×3, 100% F). In a polar crystal these are the transverse frequencies.", "Each element's frequency in cm⁻¹, if one of its atoms moved in every primitive cell, all in step, with the other atoms held, as a root mean square over sites and directions: Sr 118 and F 238. The root mean square of all the frequencies at Γ, with the three acoustic ones as zero, is 206 cm⁻¹."]}, "run_times": {"this_calculation": ["VASP, rev-vdW-DF2 forces in one displaced cell for Γ phonons, 2 runs (3 atoms, 6×6×6 k-mesh): 30 to 34 s each on 16 vCPUs (AMD EPYC)."]}}